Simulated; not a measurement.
{"formula": "Co2Ni5Rh5", "space_group": "C2/m", "property": "plasma frequency and Fermi velocity", "method": {"name": "r²SCAN", "program": "The DFT code and BoltzTraP2 26.3.1", "known_error": "In our tests on 28 metals, its plasma frequencies missed the measured ones by 13% in the median and were mostly too high, most of all in the magnets Fe and FeSn, at 1.7 and 2.6 times the measured."}, "notes": ["BoltzTraP2 interpolated the bands from 2886 irreducible k-points. The sums over the Fermi surface are at 300 K, without spin–orbit coupling. The plasma frequency is Drude's, unscreened. All electrons are taken to have one mean free path λ, which isn't calculated. Correlations that make electrons heavier are left out.", "These are the figures of the magnetic order that is given, and can change much with that order.", "The remaining notes are on the crystal's structure and ground state.", "r²SCAN puts the magnetic metals Cr, Fe and Co too low in energy beside many of their compounds, so one that has been made can seem unstable, most of all where that element is among its competing phases.", "r²SCAN can give a metal moments that are too large, or that the real one lacks, and can choose the wrong order."], "caution": "The crystal's structure or ground state is in some doubt; see the notes after the results.", "structure": {"cell": {"a": 11.01, "b": 3.666, "c": 8.132, "beta": 117.01}, "sites": [["Co", "4i", 0.3315, 0, 0.0003], ["Ni", "2a", 0, 0, 0], ["Ni", "4i", 0.0842, 0, 0.7539], ["Ni", "4i", 0.1658, 0, 0.499], ["Rh", "2d", 0, 0.5, 0.5], ["Rh", "4i", 0.2489, 0, 0.2415], ["Rh", "4i", 0.4201, 0, 0.7556]], "relaxed_in": "r²SCAN", "starting_structure": "a calculated one from the Alexandria database"}, "values": {"plasma_frequency_eV": 4.41, "rms_fermi_velocity_1e5_m_per_s": 3.19, "resistivity_times_mean_free_path_1e-16_ohm_m2": 9.82, "lowest_plasma_frequency_eV": 4.13, "highest_plasma_frequency_eV": 4.56, "resistivity_times_mean_free_path_along_best_axis_1e-16_ohm_m2": 9.31, "resistivity_times_mean_free_path_along_worst_axis_1e-16_ohm_m2": 11.0, "spin_polarisation_of_current_percent": 31}, "ground_state": {"method": "r²SCAN", "program": "dft", "energy_above_hull_meV_per_atom": 28, "magnetic_order": "ferromagnetic"}, "notes_on_the_results": {"notes": ["The plasma frequency is 4.56 eV along b, 4.54 at 6° from [10−1] and 4.13 at 21° from the normal to the ab plane, with a root mean square of 4.41.", "The resistivity times λ is 9.31 × 10⁻¹⁶ Ω m² along b, 9.32 at 10° from a and 11.0 at 10° from the normal to the ab plane, with a harmonic mean of 9.82.", "The mean plasma frequency is 3.57 eV for the majority spin and 2.59 eV for the minority spin, which add in squares. In these sums the two spins have 0.28 and 0.61 states per eV and atom, with root-mean-square velocities of 4.60 and 2.27 × 10⁵ m/s. With one relaxation time, the current's spin polarisation is 31%, in favour of the majority spin.", "The remaining notes are on the crystal's structure and ground state.", "The ground state leaves out spin–orbit coupling, which is strong on Rh, and can change or remove the moments, and with them the order and any gap."]}, "run_times": {"this_property": ["r²SCAN single point with band energies, 19 runs (12 atoms, 735 k-points, spin-polarised): from 26 s (bands at 144 k-points) to 1.9 min (bands at 320 k-points) on 16 vCPUs, summing to 21 min.", "BoltzTraP2, band interpolation and Boltzmann transport, 4 runs (12 atoms): from 28 s (24 bands, 144 irreducible k-points) to 69 s (24 bands, 2,886 irreducible k-points) on 4 vCPUs (AMD EPYC), summing to 2.9 min.", "Together these used 5.7 vCPU-hours."]}}